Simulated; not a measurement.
{"formula": "MgZnSe2", "space_group": "Cm", "property": "surface energy and band edges", "of": {"face": "(2 0 -1)", "terminations": ["Se, with Zn at 0.36 Å beneath it as cut", "Zn, with Se at 0.27 Å beneath it as cut"]}, "method": {"name": "r²SCAN+rVV10 on a slab", "program": "dft"}, "notes": ["The cut breaks 5.5 Zn–Se (2.45 Å) and 2.7 Mg–Se (2.56 Å) bonds per nm², for the two new faces together.", "The slab's two sides differ, so its energy and stress are their means, and any pair of numbers is in the order of the terminations.", "The slab is bare and stoichiometric. A learned potential (PET-OMat) chose its cut.", "The remaining notes are on the crystal's structure and ground state.", "The gap in r²SCAN+rVV10 is typically 20 to 30% too narrow, by our tests."], "caution": "Some of these results are doubtful; see the notes after them.", "values": {"mean_surface_energy_J_per_m2": null, "ionisation_energy_eV": null, "electron_affinity_eV": null}, "structure": {"cell": {"a": 13.558, "b": 4.078, "c": 7.106, "beta": 99.82}, "sites": [["Mg", "2a", 0, 0, 0], ["Mg", "2a", 0.2461, 0, 0.7402], ["Zn", "2a", 0.4944, 0, 0.492], ["Zn", "2a", 0.7483, 0, 0.2495], ["Se", "2a", 0.1913, 0, 0.0683], ["Se", "2a", 0.4371, 0, 0.8005], ["Se", "2a", 0.6781, 0, 0.5452], ["Se", "2a", 0.932, 0, 0.3161]], "relaxed_in": "r²SCAN+rVV10", "starting_structure": "a calculated one from the Alexandria database", "slab": {"atoms": 32, "thickness_A": 21.2, "surface_cell": {"a": 4.08, "b": 9.17, "gamma": 77.2}}}, "ground_state": {"method": "r²SCAN+rVV10", "program": "dft", "energy_above_hull_meV_per_atom": 26, "magnetic_order": "none"}, "notes_on_the_results": {"notes": ["As cut, the slab has an electric field inside, from a polar cut or from charge that passes between its sides, and it wasn't relaxed. Another termination of this face needn't have one. Such a field tilts a slab's levels, and makes its energy depend on its thickness. So its figures are unreliable, and none is given as a value."], "on_the_method": {"known_error": "None applies, since it gives no value."}}, "run_times": {"this_property": ["The learned potential PET-OMat, first guess at the structure, which DFT may not use (8 atoms): 7 s on 4 vCPUs (AMD EPYC).", "The learned potential PET-OMat, screening and relaxations of candidate slabs, 4 runs (at most 128 atoms): from 52 s (1 face) to 3.0 min (16 faces) on 16 vCPUs, summing to 5.8 min.", "r²SCAN+rVV10 relaxation in a fixed cell, 6 runs (cell with vacuum): from 27 s (48 atoms, 4 k-points, 4 steps) to 95 s (72 atoms, 6 k-points, 5 steps) on 16 vCPUs (AMD EPYC), summing to 6.0 min.", "r²SCAN+rVV10 single point, 15 runs: from 15 s (48 atoms, 2 k-points, cell with vacuum) to 2.0 min (32 atoms, 84 k-points, cell with vacuum) on 16 vCPUs (AMD EPYC), summing to 13 min.", "r²SCAN+rVV10 single point, 5 runs: from 10 s (8 atoms, 60 k-points) to 48 s (48 atoms, 2 k-points, cell with vacuum) on 4 vCPUs (AMD EPYC), summing to 1.8 min.", "r²SCAN+rVV10 single point with band energies, 3 runs (72 atoms, cell with vacuum): from 3.6 min (6 k-points, bands at 17 k-points) to 5.1 min (5 k-points, bands at 15 k-points) on 16 vCPUs, summing to 12 min.", "r²SCAN+rVV10 single point with band energies, 2 runs (8 atoms, bands at 1 k-point): 9 s (36 k-points) and 11 s (64 k-points) on 4 vCPUs (AMD EPYC).", "HSE06 single point (8 atoms, 64 k-points): 16 s on 16 vCPUs (AMD EPYC).", "HSE06 single point, 3 runs (48 atoms, cell with vacuum): from 7.6 min (2 k-points) to 26 min (3 k-points) on 16 vCPUs (AMD EPYC), summing to 41 min.", "Together these used 21 vCPU-hours.", "These runs were for 5 cuts of its faces together."]}}